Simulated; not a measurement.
{"formula": "CuSbOSe", "space_group": "Aem2", "property": "surface energy and band edges", "of": {"face": "(1 1 0)", "termination": "Sb, with Se at 0.17 Å beneath it as cut"}, "method": {"name": "r²SCAN on a slab, with HSE06 for the band edges that are marked so", "program": "dft", "known_error": "In our tests on ten faces, ionisation energies were on average 0.4 eV off in HSE06 and 0.8 in r²SCAN, and up to 1.1 and 1.7 too low (MgO), and seven faces' affinities 0.3 and 0.4 eV off on average, and up to 0.9 and 1.2; the surface energy is untested."}, "notes": ["The slab is bare and stoichiometric. A learned potential (PET-OMat) chose its cut and starting positions, from which r²SCAN relaxed it, with its middle held. A reconstruction may have been missed.", "The values leave out spin–orbit coupling.", "The remaining notes are on the crystal's structure and ground state.", "r²SCAN puts Cu's and Ag's filled d levels too high, so such a compound's gap is typically 0.6 to 1.1 eV too narrow, and can close."], "values": {"surface_energy_J_per_m2": 0.34, "ionisation_energy_eV": 4.8, "electron_affinity_eV": 3.97, "ionisation_energy_hse06_eV": 5.24, "electron_affinity_hse06_eV": 3.84, "gap_at_face_eV": 0.82, "tensile_surface_stress_averaged_over_directions_N_per_m": -0.2, "outer_atoms_move_out_from_slab_middle_A": {"Sb": -0.65}}, "structure": {"cell": {"a": 8.858, "b": 5.559, "c": 5.834}, "sites": [["Cu", "4a", 0, 0, 0], ["Sb", "4c", 0.3662, 0.25, 0.1527], ["O", "4b", 0.5, 0, 0.5019], ["Se", "4c", 0.1693, 0.25, 0.7833]], "relaxed_in": "r²SCAN", "starting_structure": "a calculated one from the Open Quantum Materials Database", "slab": {"atoms": 64, "thickness_A": 18.8, "surface_cell": {"a": 5.83, "b": 10.46, "gamma": 90.0}}}, "ground_state": {"method": "r²SCAN", "program": "dft", "energy_above_hull_meV_per_atom": 73, "magnetic_order": "none"}, "notes_on_the_results": {"notes": ["Relaxing forms new Sb–O bonds of 1.98 Å in place of severed ones.", "The cut breaks 6.6 Cu–Se (2.40 to 2.63 Å) and 3.3 Sb–O (2.03 Å) bonds per nm², besides 6.6 Sb–Se (3.37 Å), 3.3 Cu–Cu (2.78 Å) and 3.3 Sb–O (2.74 Å) contacts, for the two new faces together."]}, "run_times": {"this_property": ["The learned potential PET-OMat, first guess at the structure, which DFT may not use (8 atoms): 11 s on 4 vCPUs (AMD EPYC).", "The learned potential PET-OMat, screening and relaxations of candidate slabs, 6 runs (at most 128 atoms): from 76 s (1 face) to 6.5 min (12 faces) on 16 vCPUs, summing to 17 min.", "r²SCAN single point, 26 runs: from 18 s (16 atoms, 144 k-points) to 8.9 min (80 atoms, 42 k-points, cell with vacuum) on 16 vCPUs, summing to 53 min.", "r²SCAN single point, 8 runs: from 20 s (8 atoms, 225 k-points) to 68 s (16 atoms, 120 k-points) on 4 vCPUs (Intel Xeon), summing to 4.5 min.", "r²SCAN relaxation in a fixed cell, 2 runs (12 k-points, cell with vacuum): 47 s (40 atoms, 9 steps) and 1.9 min (64 atoms, 7 steps) on 16 vCPUs.", "r²SCAN single point with band energies (64 atoms, 15 k-points, bands at 18 k-points, cell with vacuum): 2.2 min on 16 vCPUs (AMD EPYC).", "r²SCAN single point with band energies, 2 runs (8 atoms, bands at 1 k-point): 11 s (128 k-points) and 12 s (147 k-points) on 4 vCPUs (Intel Xeon).", "HSE06 single point with band energies (8 atoms, 147 k-points, bands at 4 k-points): 53 s on 16 vCPUs (AMD EPYC).", "HSE06 single point (40 atoms, 6 k-points, cell with vacuum): 94 s on 16 vCPUs (AMD EPYC).", "Together these used 21 vCPU-hours.", "These runs were for 9 cuts of its faces together."]}}